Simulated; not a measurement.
{"material": "amorphous SiO₂/largely crystalline HfO₂ with an oxide layer of 75% Tc and 25% Ge", "family": "dipole layers between amorphous silica and largely crystalline hafnia", "design": {"dopant": "Ge", "codopant": "Tc", "share": 75}, "added_cations_1e14_per_cm2": {"Ge": 1.81, "Tc": 5.44}, "method": "Learned potentials made this structure. NEP89 quenched the two films, and PET-MAD relaxed them, and then, with every mass set to 25 u, melted the middle of the stack at 5000 K, held it at 3200 K for 4.5 ps, cooled it to 1400 K in 9 ps and then to 100 K, and relaxed it. r²SCAN at 500 eV (PAW, Γ point, dipole correction) then relaxed it for up to 12 steps, towards 0.12 eV/Å. Atoms tagged 0 stayed where the potentials put them, and those tagged 2 moved as one body. The undoped stacks' and crystalline oxides' values were calculated beforehand in the DFT code, with the same PAW files. A threshold shift is the vacuum step of a blank, which is the same stack with a layer of HfO₂, less this stack's. In trials with Tc alone, no chain of bonds joined the silica to the hafnia in 8 of 11 cells. The shift of such a cell is that of two separate faces with the oxide between them, and not of a bonded gate stack.", "check_against_measurements": "This method missed its check: for six elements, differences between mean shifts were 0.32 V off, where 0.25 was allowed and predicting no change gives 0.44. That supports a large change's direction, and not its size. The other quantities are unchecked. No measured shift was compared for Ge. No measured shift was compared for Tc.", "limits": "There is no silicon channel, gate metal or fixed charge, and the layer was put at the interface by hand. The potentials have no explicit long-range electrostatics. PET-MAD's energies favour large dipoles more than r²SCAN's do, so it probably exaggerates differences between layers. The slab's free faces can set its gap. The melt's height is fixed by an assumed volume for each oxide, which the added thickness mostly repeats.", "note": "This is one small glass. Its step scatters from glass to glass by 0.6 to 1.2 V, depending on the layer, so only the mean of many is a prediction. A state's shares are as the DFT code divides it among the atoms, and another division would give other shares.", "zero_of_the_shifts": "The blank only adds HfO₂ to HfO₂, which should shift nothing, yet its vacuum step lies 0.26 ± 0.05 V from that of the stack with no layer, for an unknown cause. So the zero of these shifts is unsure by about that much, and those from the blank were mostly more negative than the measured ones.", "r2SCAN": {"vacuum_step_hafnia_less_silica_eV": -0.424, "slab_gap_eV": 0.715, "highest_filled_state_shares": {"Si": 0.0, "O": 0.96, "Hf": 0.04, "Tc": 0.0, "Ge": 0.0}, "lowest_empty_state_shares": {"Si": 0.0, "O": 0.47, "Hf": 0.01, "Tc": 0.51, "Ge": 0.0}, "threshold_shift_V": -1.371, "largest_force_left_eV_per_angstrom": 0.106, "dopants": {"Ge": {"effective_coordination_number": 4.33, "oxygen_bond_angstrom": 1.781, "share_of_its_oxygens_on_Si": 0.44, "share_of_its_oxygens_on_Hf": 0.56}, "Tc": {"effective_coordination_number": 3.8, "oxygen_bond_angstrom": 1.716, "share_of_its_oxygens_on_Si": 0.09, "share_of_its_oxygens_on_Hf": 0.3}}, "Si_O_Si_bridges": 44, "oxygens_on_one_Si": 8, "O_O_bonds": 0}, "structure_from_the_learned_potentials": {"cell_angstrom": [10.5, 10.5, 32.0], "elements": "Si O O Si O O Si O O O O O O O O O O O Si Si O Si O O O O Si Si O O Si O O Si Si O Si O Si Si O O O O Si Si O O O O O O O Si Si O O O Si Si Si O O Si O O O Si O O O Si O O O O Hf O O O O Hf O O O O Hf O O O O O O Hf O Hf O O Hf O O O O Hf Hf Hf Hf Hf O Hf Hf Hf Hf O Hf Hf Hf O Hf O O O O Hf O Hf O O O O O O O O O O Hf O O Hf O Hf O O O O O O Tc O Tc O O Ge O O O Tc O O O O Ge O Tc O O Tc O O O O O O O O Tc", "tags": "001001101000110110010000100110111011001001111000011011011100100101110101111211211112112222121222212212221121211121221122111221112212122211222112111111111111111111111111111111111", "positions_angstrom": [[9.808, 4.388, 6.24], [6.827, 3.411, 8.034], [9.68, 6.772, 12.403], [0.954, 9.727, 6.687], [6.502, 7.398, 5.691], [4.886, 6.716, 10.12], [2.994, 4.504, 9.395], [2.878, 5.903, 8.596], [8.601, 7.608, 10.024], [0.759, 0.532, 5.702], [5.803, 4.938, 6.243], [9.678, 7.114, 7.695], [6.028, 2.929, 12.44], [4.34, 1.048, 11.813], [9.866, 4.404, 7.855], [3.024, 8.34, 9.444], [9.659, 1.269, 12.185], [4.779, 7.23, 7.528], [6.358, 0.833, 6.675], [8.661, 0.245, 11.402], [8.28, 4.0, 5.846], [10.03, 7.358, 6.132], [0.396, 3.266, 5.747], [7.738, 0.859, 7.574], [7.922, 4.74, 12.45], [0.888, 8.255, 6.006], [6.811, 3.658, 6.437], [9.672, 7.918, 11.232], [2.426, 9.854, 11.484], [4.859, 0.7, 7.392], [10.483, 4.053, 9.289], [3.079, 7.279, 11.891], [1.331, 10.261, 16.887], [3.263, 0.778, 7.826], [5.822, 3.381, 9.273], [3.275, 4.811, 10.979], [3.914, 7.117, 8.872], [10.159, 9.804, 7.709], [5.857, 1.569, 11.543], [6.037, 6.415, 6.887], [4.265, 3.652, 8.853], [0.08, 3.78, 12.52], [5.94, 1.928, 9.964], [1.581, 3.804, 9.172], [4.148, 6.114, 11.452], [0.844, 1.93, 6.552], [7.196, 6.24, 8.045], [6.655, 10.052, 5.694], [10.175, 5.834, 5.565], [1.726, 1.866, 11.523], [10.015, 5.288, 10.244], [2.39, 1.992, 7.115], [0.709, 8.061, 10.724], [2.905, 0.829, 11.048], [7.415, 8.677, 6.089], [9.087, 9.269, 11.906], [10.027, 2.768, 10.176], [3.138, 0.933, 9.441], [9.21, 0.554, 8.221], [8.287, 7.394, 8.464], [0.184, 2.393, 11.63], [6.299, 2.237, 5.831], [8.869, 8.301, 5.444], [2.289, 8.362, 10.914], [10.222, 1.77, 7.752], [6.366, 4.458, 10.347], [7.098, 0.548, 11.804], [6.499, 3.192, 16.374], [7.6, 8.695, 7.731], [8.937, 0.331, 9.799], [2.43, 9.941, 7.355], [6.425, 4.437, 11.965], [5.921, 9.291, 19.524], [6.956, 7.998, 21.734], [2.699, 10.467, 22.953], [6.288, 8.954, 26.544], [4.529, 0.078, 18.882], [9.518, 5.078, 22.804], [2.79, 8.957, 26.546], [7.726, 9.087, 17.472], [9.816, 0.612, 22.848], [4.619, 3.878, 22.293], [9.191, 7.153, 20.981], [4.534, 6.551, 24.542], [1.028, 0.37, 20.656], [1.302, 7.334, 18.587], [4.533, 2.554, 26.118], [9.786, 6.515, 26.503], [1.036, 9.276, 24.733], [2.786, 3.702, 26.556], [6.367, 10.42, 22.952], [6.284, 1.261, 26.489], [6.596, 6.948, 19.499], [2.787, 10.391, 25.013], [1.029, 1.306, 24.533], [6.288, 10.392, 25.016], [4.532, 1.301, 24.533], [3.101, 5.266, 22.87], [9.788, 10.396, 25.019], [9.788, 8.959, 26.551], [3.054, 9.353, 19.082], [4.537, 9.274, 24.727], [8.037, 1.305, 24.537], [4.538, 7.808, 26.123], [1.401, 8.93, 20.014], [9.68, 0.759, 19.865], [1.034, 2.554, 26.123], [9.756, 4.122, 21.08], [6.281, 3.702, 26.546], [1.293, 1.405, 22.467], [4.544, 0.68, 22.367], [8.159, 8.368, 19.895], [8.039, 7.808, 26.124], [8.139, 10.335, 20.762], [6.285, 5.142, 25.022], [2.785, 5.143, 25.029], [3.319, 7.24, 22.485], [5.326, 5.576, 12.458], [1.037, 7.81, 26.128], [9.784, 1.263, 26.494], [9.023, 6.864, 18.156], [6.065, 2.367, 22.392], [3.258, 2.39, 22.446], [9.786, 5.145, 25.03], [8.04, 6.554, 24.541], [7.881, 6.258, 22.324], [4.858, 4.169, 20.385], [8.778, 2.336, 20.912], [8.037, 4.028, 24.736], [8.04, 9.276, 24.731], [5.189, 2.54, 15.594], [2.787, 6.515, 26.499], [2.482, 2.037, 14.934], [2.782, 1.26, 26.484], [1.036, 4.029, 24.741], [6.29, 6.512, 26.494], [6.251, 4.965, 19.375], [1.104, 9.58, 14.225], [4.532, 4.025, 24.731], [8.035, 2.556, 26.123], [9.784, 3.705, 26.555], [7.821, 1.185, 22.403], [1.714, 7.828, 21.573], [1.032, 6.556, 24.545], [6.212, 5.225, 22.916], [6.634, 4.603, 15.497], [0.046, 7.912, 16.171], [8.837, 4.157, 17.476], [0.098, 6.179, 18.129], [7.752, 2.168, 16.118], [3.758, 1.436, 15.821], [4.029, 5.881, 14.997], [4.501, 1.107, 20.434], [5.473, 8.056, 20.733], [10.498, 2.572, 15.928], [6.234, 7.467, 15.404], [6.85, 10.17, 15.091], [7.485, 0.024, 16.592], [4.356, 6.701, 20.896], [5.177, 5.944, 17.489], [9.983, 9.286, 19.292], [6.286, 3.544, 17.908], [9.556, 5.096, 11.938], [0.773, 3.101, 21.656], [9.487, 2.604, 17.244], [4.403, 8.99, 21.858], [8.721, 0.986, 17.978], [5.488, 6.025, 15.804], [0.575, 5.396, 16.729], [3.408, 1.42, 17.521], [7.772, 4.837, 20.69], [9.291, 10.414, 15.656], [0.003, 2.425, 18.682], [4.087, 10.383, 15.291], [6.006, 0.589, 17.419], [0.151, 5.012, 19.439], [0.335, 9.526, 15.721]]}, "structure_after_r2SCAN": {"cell_angstrom": [10.5, 10.5, 32.0], "elements": "Si O O Si O O Si O O O O O O O O O O O Si Si O Si O O O O Si Si O O Si O O Si Si O Si O Si Si O O O O Si Si O O O O O O O Si Si O O O Si Si Si O O Si O O O Si O O O Si O O O O Hf O O O O Hf O O O O Hf O O O O O O Hf O Hf O O Hf O O O O Hf Hf Hf Hf Hf O Hf Hf Hf Hf O Hf Hf Hf O Hf O O O O Hf O Hf O O O O O O O O O O Hf O O Hf O Hf O O O O O O Tc O Tc O O Ge O O O Tc O O O O Ge O Tc O O Tc O O O O O O O O Tc", "tags": "001001101000110110010000100110111011001001111000011011011100100101110101111211211112112222121222212212221121211121221122111221112212122211222112111111111111111111111111111111111", "positions_angstrom": [[9.808, 4.388, 6.24], [6.827, 3.411, 8.034], [9.691, 6.773, 12.392], [0.954, 9.727, 6.687], [6.502, 7.398, 5.691], [4.871, 6.705, 10.127], [2.988, 4.5, 9.386], [2.878, 5.903, 8.596], [8.593, 7.585, 10.022], [0.759, 0.532, 5.702], [5.803, 4.938, 6.243], [9.678, 7.114, 7.695], [6.023, 2.935, 12.435], [4.321, 1.073, 11.814], [9.866, 4.404, 7.855], [3.021, 8.339, 9.441], [9.651, 1.26, 12.172], [4.779, 7.23, 7.528], [6.358, 0.833, 6.675], [8.644, 0.243, 11.395], [8.28, 4.0, 5.846], [10.03, 7.358, 6.132], [0.396, 3.266, 5.747], [7.738, 0.859, 7.574], [7.912, 4.765, 12.441], [0.888, 8.255, 6.006], [6.811, 3.658, 6.437], [9.661, 7.919, 11.225], [2.437, 9.856, 11.474], [4.859, 0.7, 7.392], [10.481, 4.053, 9.288], [3.049, 7.273, 11.878], [0.524, 9.96, 16.458], [3.263, 0.778, 7.826], [5.821, 3.386, 9.273], [3.26, 4.802, 10.97], [3.914, 7.117, 8.872], [10.159, 9.804, 7.709], [5.846, 1.577, 11.541], [6.037, 6.415, 6.887], [4.265, 3.652, 8.853], [0.067, 3.774, 12.516], [5.93, 1.936, 9.964], [1.577, 3.797, 9.16], [4.118, 6.108, 11.453], [0.844, 1.93, 6.552], [7.196, 6.24, 8.045], [6.655, 10.052, 5.694], [10.175, 5.834, 5.565], [1.712, 1.864, 11.496], [10.019, 5.282, 10.249], [2.39, 1.992, 7.115], [0.693, 8.088, 10.707], [2.898, 0.833, 11.038], [7.415, 8.677, 6.089], [9.031, 9.255, 11.881], [10.016, 2.771, 10.172], [3.142, 0.934, 9.437], [9.21, 0.554, 8.221], [8.287, 7.394, 8.464], [0.171, 2.39, 11.626], [6.299, 2.237, 5.831], [8.869, 8.301, 5.444], [2.275, 8.367, 10.905], [10.222, 1.77, 7.752], [6.354, 4.464, 10.35], [7.087, 0.558, 11.79], [5.871, 2.839, 15.947], [7.6, 8.695, 7.731], [8.932, 0.33, 9.795], [2.43, 9.941, 7.355], [6.414, 4.445, 11.967], [5.236, 8.702, 18.851], [6.361, 7.26, 21.113], [2.009, 9.688, 22.39], [5.599, 8.204, 26.011], [3.844, -0.511, 18.326], [8.789, 4.3, 22.28], [2.101, 8.207, 26.012], [7.008, 8.474, 16.642], [9.129, -0.129, 22.309], [3.956, 3.044, 21.808], [8.653, 6.365, 20.509], [3.846, 5.802, 24.008], [0.342, -0.316, 20.134], [0.756, 6.611, 18.144], [3.844, 1.804, 25.584], [9.097, 5.766, 25.969], [0.348, 8.526, 24.199], [2.098, 2.952, 26.022], [5.703, 9.64, 22.4], [5.595, 0.511, 25.955], [6.09, 6.378, 18.78], [2.098, 9.641, 24.479], [0.34, 0.556, 23.999], [5.6, 9.642, 24.482], [3.844, 0.551, 23.999], [2.485, 4.514, 22.277], [9.099, 9.646, 24.485], [9.099, 8.209, 26.017], [2.354, 8.772, 18.451], [3.849, 8.524, 24.193], [7.348, 0.555, 24.003], [3.849, 7.058, 25.589], [0.819, 8.279, 19.521], [9.014, 0.052, 19.294], [0.345, 1.804, 25.589], [9.02, 3.408, 20.547], [5.592, 2.952, 26.012], [0.618, 0.696, 21.951], [3.862, -0.117, 21.854], [7.69, 7.564, 19.399], [7.35, 7.058, 25.59], [7.537, 9.569, 20.191], [5.596, 4.392, 24.488], [2.096, 4.393, 24.495], [2.846, 6.402, 21.841], [5.292, 5.564, 12.468], [0.348, 7.06, 25.594], [9.096, 0.513, 25.96], [8.536, 6.284, 17.616], [5.403, 1.59, 21.889], [2.544, 1.619, 21.941], [9.098, 4.396, 24.496], [7.351, 5.804, 24.007], [7.197, 5.545, 21.863], [4.094, 3.349, 19.912], [8.064, 1.605, 20.333], [7.348, 3.278, 24.202], [7.352, 8.527, 24.197], [4.532, 2.22, 15.168], [2.098, 5.765, 25.965], [1.831, 1.812, 14.543], [2.094, 0.51, 25.95], [0.347, 3.279, 24.207], [5.601, 5.762, 25.96], [5.392, 4.451, 19.022], [0.628, 9.317, 13.788], [3.843, 3.275, 24.197], [7.346, 1.806, 25.589], [9.095, 2.955, 26.021], [7.159, 0.405, 21.859], [1.252, 7.047, 20.969], [0.344, 5.807, 24.011], [5.518, 4.518, 22.382], [5.942, 4.314, 15.157], [-0.474, 7.536, 15.582], [8.282, 3.602, 17.027], [-0.451, 5.481, 17.656], [7.078, 1.785, 15.623], [3.107, 1.114, 15.354], [3.22, 5.18, 14.442], [3.8, 0.39, 19.939], [4.93, 7.433, 20.042], [9.811, 2.073, 15.372], [5.052, 7.118, 15.066], [6.146, 9.812, 14.447], [6.776, -0.505, 15.981], [3.988, 5.912, 20.181], [4.145, 5.361, 17.006], [9.416, 8.586, 18.728], [5.648, 3.126, 17.487], [9.554, 5.097, 11.941], [0.021, 2.361, 21.097], [8.834, 2.032, 16.713], [3.806, 8.229, 21.204], [8.033, 0.368, 17.385], [4.568, 5.546, 15.366], [0.043, 4.822, 16.198], [2.765, 0.974, 17.041], [7.017, 4.208, 20.177], [8.607, 9.951, 15.002], [-0.619, 1.742, 18.087], [3.386, 10.101, 14.7], [5.342, 0.06, 16.852], [-0.466, 4.262, 18.914], [-0.293, 9.168, 15.193]]}, "run_times": ["melt and quench of 2 cells with the learned potential PET-MAD, 64 runs (177 atoms): 2,318 to 9,558 s each on 4 vCPUs (AMD EPYC, Intel Xeon).", "r²SCAN relaxation, 124 runs (177 atoms): 171 to 2,116 s each on 16 vCPUs (AMD EPYC, Intel Xeon).", "HSE06 single point, 3 runs (177 atoms): 938 to 993 s each on 16 vCPUs (AMD EPYC)."]}